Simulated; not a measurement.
{"formula": "Zr2InC", "space_group": "P6_3/mmc", "property": "relaxed structure and ground state", "method": {"name": "vdW-DF3-opt2", "program": "VASP 6.6.1", "in_general": "The crystal is relaxed with density functional theory in VASP, a plane-wave PAW code, using vdW-DF3-opt2, a nonlocal van der Waals functional, with spin. DFT starts from a learned potential's guess (PET-MAD or PET-OMat) where that lies near the starting structure, and from the starting structure too where the guess goes far. A few collinear magnetic orders are tried wherever a moment survives, and the relaxation keeps the starting symmetry unless such an order lowers it. All this is at 0 K, for perfectly ordered crystals, without zero-point energy, spin–orbit coupling or a Hubbard U. VASP gives the energies, forces and stresses, and our own optimiser moves the atoms and the cell, with the stress corrected for the finite cutoff."}, "structure": {"cell": {"a": 3.347, "c": 14.982}, "sites": [["Zr", "4f", "1/3", "2/3", 0.5824], ["In", "2c", "1/3", "2/3", 0.25], ["C", "2a", 0, 0, 0]], "relaxed_in": "vdW-DF3-opt2", "starting_structure": "a calculated one from the Materials Project", "before_relaxation": {"space_group": "P6_3/mmc", "cell": {"a": 3.363, "c": 15.034}, "sites": [["Zr", "4f", "1/3", "2/3", 0.5823], ["In", "2c", "1/3", "2/3", 0.25], ["C", "2a", 0, 0, 0]]}}, "values": {"volume_Å3_per_atom": 18.17, "density_g_per_cm3": 7.07, "formation_energy_eV_per_atom": -0.777, "band_gap_eV": 0.0, "magnetic_order": "none"}, "notes_on_the_results": {"notes": ["Relaxed Zr₂InC: space group P6_3/mmc, 8 atoms in the primitive cell, 18.17 Å³ per atom, 7.07 g/cm³", "Neighbours: Zr has 3 C at 2.29 Å, 9 Zr (3 at 3.14 and 6 at 3.35 Å) and 3 In at 3.17 Å. In has 6 Zr at 3.17 Å and 6 In at 3.35 Å [anticuboctahedron]. C has 6 Zr at 2.29 Å [CZr₆ octahedron, angles 86 to 94°].", "Formation energy: −0.777 eV per atom, from hcp Zr (space group P6_3/mmc), tetragonal In (space group I4/mmm) and graphite (space group P6_3/mmc).", "Magnetism: no moments. No lower state came from starting with parallel spins.", "Band gap (vdW-DF3-opt2): none, so it is a metal. Its electrons could fill whole bands, but these overlap the next by at least 1.81 eV. The density of states at the Fermi level, averaged over about 0.1 eV, is 0.29 per eV per atom."]}, "run_times": {"this_calculation": ["VASP, vdW-DF3-opt2 single point, 4 runs (8 atoms): from 50 s (54 k-points, spin-polarised, light settings) to 76 s (300 k-points, spin-polarised, light settings) on 16 vCPUs, summing to 4.3 min.", "The learned potential PET-OMat, finite-difference Hessian to precondition DFT's relaxation (8 atoms): 13 s on 4 vCPUs (AMD EPYC).", "VASP, vdW-DF3-opt2 relaxation (8 atoms, 162 k-points, 4 steps): 3.1 min on 16 vCPUs (AMD EPYC).", "VASP, vdW-DF3-opt2 single point with band energies (8 atoms, 432 k-points, bands at 96 k-points): 2.3 min on 16 vCPUs (AMD EPYC).", "Together these used 2.6 vCPU-hours."]}}